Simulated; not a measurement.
{"formula": "Pd2Ge", "space_group": "P-62m", "property": "relaxed structure and ground state", "method": {"name": "vdW-DF3-opt2", "program": "VASP 6.6.1", "in_general": "The crystal is relaxed with density functional theory in VASP, a plane-wave PAW code, using vdW-DF3-opt2, a nonlocal van der Waals functional, with spin. DFT starts from a learned potential's guess (PET-MAD or PET-OMat) where that lies near the starting structure, and from the starting structure too where the guess goes far. A few collinear magnetic orders are tried wherever a moment survives, and the relaxation keeps the starting symmetry unless such an order lowers it. All this is at 0 K, for perfectly ordered crystals, without zero-point energy, spin–orbit coupling or a Hubbard U. VASP gives the energies, forces and stresses, and our own optimiser moves the atoms and the cell, with the stress corrected for the finite cutoff."}, "structure": {"cell": {"a": 6.754, "c": 3.43}, "sites": [["Pd", "3f", 0.3902, 0, 0], ["Pd", "3g", 0.7291, 0, 0.5], ["Ge", "1a", 0, 0, 0], ["Ge", "2d", "1/3", "2/3", 0.5]], "relaxed_in": "vdW-DF3-opt2", "starting_structure": "a calculated one from the Materials Project", "before_relaxation": {"space_group": "P-62m", "cell": {"a": 6.693, "c": 3.498}, "sites": [["Pd", "3f", 0.3936, 0, 0], ["Pd", "3g", 0.7334, 0, 0.5], ["Ge", "1a", 0, 0, 0], ["Ge", "2d", "1/3", "2/3", 0.5]]}}, "values": {"volume_Å3_per_atom": 15.06, "density_g_per_cm3": 10.49, "formation_energy_eV_per_atom": -0.53, "band_gap_eV": 0.0, "magnetic_order": "none"}, "notes_on_the_results": {"notes": ["Relaxed Pd₂Ge: space group P-62m, 9 atoms in the primitive cell, 15.06 Å³ per atom, 10.49 g/cm³", "Neighbours: Pd1 has 5 Ge (1 at 2.64 and 4 at 2.70 Å) and 6 Pd (2 at 2.86 and 4 at 2.90 Å). Pd2 has 4 Ge (2 at 2.49 and 2 at 2.51 Å) and 6 Pd (2 at 2.86 and 4 at 2.90 Å). Ge1 has 9 Pd (6 at 2.51 and 3 at 2.64 Å) [tricapped trigonal prism]. Ge2 has 9 Pd (3 at 2.49 and 6 at 2.70 Å). The shortest Ge–Ge distance is 3.43 Å.", "Formation energy: −0.530 eV per atom, from fcc Pd (space group Fm-3m, ferromagnetic in vdW-DF3-opt2, unlike the real metal) and Ge (space group Fd-3m).", "Magnetism: no moments. No lower state came from starting with parallel spins.", "Band gap (vdW-DF3-opt2): none, so it is a metal. Its electrons could fill whole bands, but these overlap the next by at least 1.91 eV. The density of states at the Fermi level, averaged over about 0.1 eV, is 0.22 per eV per atom."]}, "run_times": {"this_calculation": ["VASP, vdW-DF3-opt2 single point, 4 runs (9 atoms): from 47 s (45 k-points, spin-polarised, light settings) to 2.0 min (432 k-points) on 16 vCPUs, summing to 4.6 min.", "The learned potential PET-OMat, finite-difference Hessian to precondition DFT's relaxation, 2 runs (9 atoms): 13 to 15 s each on 4 vCPUs (AMD EPYC).", "VASP, vdW-DF3-opt2 relaxation, 2 runs (9 atoms, 4 steps): 4.7 min (225 k-points) and 5.7 min (432 k-points) on 16 vCPUs.", "VASP, vdW-DF3-opt2 single point with band energies (9 atoms, 432 k-points, bands at 98 k-points): 2.3 min on 16 vCPUs (AMD EPYC).", "Together these used 4.7 vCPU-hours."]}}